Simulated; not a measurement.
{"formula": "ZnGa2O4", "space_group": "Fd-3m", "property": "the optical frequencies, with the atoms that move in each", "method": {"name": "lattice dynamics at Γ, starting from the crystal as relaxed in optB86b-vdW", "program": "VASP 6.6.1", "run_in": "optB86b-vdW", "as_run": ["VASP calculated the vibrations at Γ from displacements in optB86b-vdW, for the relaxed crystal."], "in_general": "The harmonic frequencies at the zone centre of the primitive cell are calculated in the ground state's own method and magnetic order, for a metal or an insulator. They leave out the longitudinal shift, anharmonicity and the rest of the zone, so they can't show that a crystal is stable. Against 15 or more crystals' measurements, r²SCAN's and HSE06's highest frequency was typically 2 or 3% off, more if soft. Our DFT code gives the force constants, or VASP the forces on displaced atoms, from which our own scripts take them. The scripts impose the crystal's symmetry and the acoustic sum rule, and find the modes."}, "notes": ["VASP calculated the vibrations at Γ from displacements in optB86b-vdW, for the relaxed crystal."], "structure": {"origin_choice": 2, "cell": {"a": 8.395}, "sites": [["Zn", "8a", 0.125, 0.125, 0.125], ["Ga", "16d", 0.5, 0.5, 0.5], ["O", "32e", 0.2614, 0.2614, 0.2614]], "relaxed_in": "optB86b-vdW", "starting_structure": "a calculated one from the Materials Project"}, "values": {"lowest_optical_vibration_at_Γ_in_cm⁻¹": 125, "highest_vibration_at_Γ_without_the_longitudinal_shift_in_cm⁻¹": 676}, "notes_on_the_results": {"notes": ["Optical vibrations at Γ in cm⁻¹, each with the element that has the largest share of its kinetic energy: 125 (×3, 93% Ga), 165 (×3, 54% Zn), 177 (×3, 95% Zn), 207 (×2, 99% Ga), 318 (×3, 100% O), 319 (×3, 70% Ga), 351 (×2, 100% O), 379 (×3, 66% O), 390 (99% Ga), 404 (×3, 93% O), 444 (×3, 96% O), 526 (×2, 99% O), 536 (×3, 91% O), 575 (×3, 99% O), 664 (99% O), 676 (100% O). In a polar crystal these are the transverse frequencies.", "Each element's frequency in cm⁻¹, if one of its atoms moved in every primitive cell, all in step, with the other atoms held, as a root mean square over sites and directions: Zn 201, Ga 254 and O 462. The root mean square of all the frequencies at Γ, with the three acoustic ones as zero, is 382 cm⁻¹."]}, "run_times": {"this_calculation": ["VASP, optB86b-vdW forces in one displaced cell for Γ phonons, 4 runs (14 atoms, 5×5×5 k-mesh): 1.9 to 2.2 min each on 16 vCPUs (AMD EPYC), summing to 8.6 min."]}}